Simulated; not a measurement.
{"formula": "Ag2CdSiSe3S", "space_group": "Cm", "property": "point defect", "of": {"defect": "F on Se's site", "site": ["Se", "2a", 0.6703, 0, 0.2408]}, "method": {"name": "HSE06 supercell at one k-point, with the atoms held where r²SCAN+rVV10 left them after a search in PBEsol, and corrected for its size", "program": "VASP 6.6.1, with our DFT code for the band gap and the permittivities, and pydefect 0.10.1 for the correction", "known_error": "Twenty donors' levels were 0.13 eV from measured ones on average, but the eight deeper than 0.1 eV were 0.3 off and the worst 1.2."}, "notes": ["Charges from +1 to −1 were calculated, in a supercell of 48 atoms whose images lie 10.8 Å apart. There, at one mean-value k-point, away from Γ, VASP relaxed 13 defect structures with PBEsol, and then, with r²SCAN+rVV10, the best at each charge that the defect held. A relaxation stops, often at its first step in the second functional, once it is predicted to gain under 4 meV more in the first or 8 meV in the second, and that gain is counted. One that runs out of steps may have up to 50 meV left. The size correction (after Kumagai and Oba) uses a static permittivity of 8.9 to 10.6 by axis. Of two sites it is on the one that is lowest at a charge of +1, by 0.05 eV in PBEsol. Its other charges were started only there, and on another site its levels may differ.", "Only the nearest neighbours are listed, so longer bonds may be left out.", "A shallow level's depth isn't the hybrid's own, since the model takes its mass and permittivity from the study in r²SCAN.", "The remaining notes are on the crystal's structure and ground state.", "r²SCAN+rVV10 puts Cu's and Ag's filled d levels too high, so such a compound's gap is typically 0.6 to 1.1 eV too narrow, and can close."], "structure": {"cell": {"a": 8.05, "b": 8.149, "c": 7.134, "beta": 123.69}, "sites": [["Ag", "4b", 0, 0.2303, 0], ["Cd", "2a", 0.5122, 0, 0.4839], ["Si", "2a", 1.0114, 0, 0.4836], ["Se", "2a", 0.6703, 0, 0.2408], ["Se", "4b", 0.1157, 0.2221, 0.7178], ["S", "2a", 0.1257, 0, 0.2758]], "relaxed_in": "r²SCAN+rVV10", "starting_structure": "a calculated one from the Open Quantum Materials Database"}, "values": {"host_band_gap_eV": 1.52, "stable_charges": [1, 0], "transition_levels": [{"charges": "+1/0", "above_valence_band_eV": 1.49, "below_conduction_band_eV": 0.02, "kind": "shallow donor"}]}, "ground_state": {"method": "r²SCAN+rVV10", "program": "our DFT code", "energy_above_hull_meV_per_atom": 43, "magnetic_order": "none"}, "notes_on_the_results": {"notes": ["VASP then ran HSE06 on three of the defect's structures and on the perfect cell, with the atoms held. Those are the states that were stable in r²SCAN or might become so, and the hybrid hasn't tested any other charge. The valence-band top is the perfect cell's highest level, moved by r²SCAN's step from its k-point to the true top, and the gap of 1.5 eV is HSE06's by our DFT code.", "As the Fermi level rises through the gap, the defect's charge goes from +1 to 0. (+1/0) is shallow: no deeper state of its electron was found, and a hydrogen-like model with a calculated band mass of 0.16 free-electron masses binds it by roughly 0.023 eV. No negative state was found to be stable in the gap (though the crossing (+1/−1) lies only 0.19 eV inside the conduction band).", "Counting from the valence-band top, the study from r²SCAN+rVV10's energies, in the same gap, has (+1/−1) at 1.46 eV.", "At a charge of +1, it has 1 Si at 1.61 Å, where Se had 1 Si at 2.29 Å, 2 Ag at 2.65 Å and 1 Cd at 2.66 Å (of which 2 Ag are now 3.78 to 3.86 Å away and 1 Cd is now 3.63 Å away), and lies 0.8 Å off the site, and 2 Ag atoms have moved 0.7 Å away from the defect's site."]}, "run_times": {"this_property": ["Our DFT code, r²SCAN single point, 2 runs (8 atoms): 14 s (60 k-points) and 16 s (200 k-points) on 4 vCPUs.", "Our DFT code, r²SCAN single point with band energies, 3 runs (8 atoms): from 15 s (128 k-points, bands at 10 k-points) to 46 s (128 k-points, bands at 173 k-points) on 4 vCPUs, summing to 81 s.", "Our DFT code, HSE06 single point with band energies (8 atoms, 75 k-points, bands at 2 k-points): 1.7 min on 16 vCPUs (AMD EPYC).", "Our DFT code, r²SCAN DFPT Γ-point phonons, permittivity and Born charges with their ground state (8 atoms, 128 k-points, 432-point k-mesh for the density and further k-points of its own for the field's response): 2.0 min on 16 vCPUs (AMD EPYC).", "pydefect, finite-size charge corrections, 14 runs: 2 to 3 s each on 4 vCPUs (AMD EPYC), summing to 38 s.", "Its runs, timed or not, include those on the perfect crystal, and the semilocal search for the defect's structures."]}}